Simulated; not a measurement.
{"formula": "KLiTe", "space_group": "P4/nmm", "property": "effective masses", "method": {"name": "r²SCAN+rVV10 without spin–orbit coupling or phonons, as the bare bands' conductivity masses, averaged over each edge's carriers at 300 K", "program": "The DFT code and BoltzTraP2 26.3.1", "known_error": "In our tests against HSE06 with spin–orbit coupling, r²SCAN's mean masses were 8% off for the electrons of 12 semiconductors and 13% off for the holes of nine, which were mostly too light."}, "notes": ["A carrier's mass is the harmonic mean over directions.", "The distance to the next band is the least at one k-point, among the states within 0.1 eV of the edge.", "Spin–orbit coupling on its heavy atoms can change the masses markedly.", "Spin–orbit coupling splits a degenerate valence top, and can make the holes' density-of-states mass lighter.", "Values are capped at 50 mₑ. A heavier mass is only rough, and the interpolation's noise can make it far too light.", "The remaining notes are on the crystal's structure and ground state.", "The gap in r²SCAN+rVV10 is typically 20 to 30% too narrow, by our tests.", "With spin–orbit coupling a gap in r²SCAN+rVV10 is usually too narrow, so it needn't be nearer the real one than the gap without."], "caution": "The crystal's structure or ground state is in some doubt; see the notes after the results.", "values": {"electron_mass_mₑ": 0.28, "electron_masses_by_direction_mₑ": {"in the ab plane": 0.3, "along c": 0.24}, "electron_density_of_states_mass_mₑ": 0.27, "effective_density_of_conduction_states_at_300_K_per_cm3": 3.5e+18, "conduction_bottom_at": "Γ", "distance_to_the_next_conduction_band_eV": 0.5, "hole_mass_mₑ": 1.1, "hole_masses_by_direction_mₑ": {"in the ab plane": 0.73, "along c": "over 50"}, "hole_density_of_states_mass_mₑ": 4.0, "effective_density_of_valence_states_at_300_K_per_cm3": 2e+20, "valence_top_at": "Γ", "distance_to_the_next_valence_band_eV": 0.0}, "structure": {"origin_choice": 2, "cell": {"a": 4.806, "c": 7.647}, "sites": [["K", "2c", 0.25, 0.25, 0.3355], ["Li", "2a", 0.75, 0.25, 0], ["Te", "2c", 0.25, 0.25, 0.7999]], "relaxed_in": "r²SCAN+rVV10", "starting_structure": "a measured one from the Crystallography Open Database"}, "ground_state": {"method": "r²SCAN+rVV10", "program": "dft", "energy_above_hull_meV_per_atom": 0, "magnetic_order": "none"}, "notes_on_the_results": {"notes": ["Holes, whose edge lies at Γ: 0.73 mₑ in the ab plane and 86 along c, with a harmonic mean of 1.09. Their density-of-states mass, with all bands and valleys, is 4.03 mₑ. Two bands meet at the edge.", "The remaining notes are on the crystal's structure and ground state.", "Learned potentials relaxed some other structures of this formula and put them higher, and DFT didn't calculate them, so one may still be lower."]}, "run_times": {"this_property": ["r²SCAN+rVV10 single point with band energies, 2 runs (6 atoms, 75 k-points): 3 s (bands at 1 k-point) and 7 s (bands at 40 k-points) on 4 vCPUs (AMD EPYC).", "r²SCAN+rVV10 single point with band energies, 5 runs (6 atoms, 75 k-points): from 4 s (bands at 254 k-points) to 7 s (bands at 320 k-points) on 16 vCPUs (AMD EPYC), summing to 29 s.", "BoltzTraP2, band interpolation and Boltzmann transport (6 atoms, 4 bands, 689 irreducible k-points): 16 s on 4 vCPUs (Intel Xeon).", "Together these used 9.5 vCPU-minutes."]}}